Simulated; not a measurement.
{"formula": "AgZn3Ga4", "space_group": "C2/m", "property": "orbital make-up of the electronic states", "method": {"name": "r²SCAN, with Löwdin's projections of the states", "program": "our DFT code", "known_error": "In our tests on 61 crystals, our DFT code and VASP agreed within 0.05 eV on a centre and 1 point on a share nine times in ten, but another choice of orbitals often changes a share by 10 to 60% of itself, and typically moves a centre by 0.1 eV, or by 0.3 for an early metal's d and 0.7 for a metal's p."}, "notes": ["Our DFT code projects the states on free atoms' orbitals, made orthogonal by Löwdin's method, and our own script averages over energy, so counts and shares are approximate.", "A shell's centre is the mean energy of the middle 80% of its filled states, over all its element's atoms, and its marks are the means around their 10% and 90% points. Its count includes its share of the bonds, so a formally empty shell has one too.", "In our tests against measurement (in arXiv:1505.05245 and arXiv:2007.11150), r²SCAN put the d states of Zn and Cd 1.6 to 3.2 eV too high.", "Energies are from the Fermi level, and states are counted down to −12 eV, or −17 for Zn 3d, Ga 4s and Ga 4p. A shell may have gaps between its marks, so its centre is a mean and needn't be a level. Weight in a distant band can pull a mark far out, and the centre too.", "Densities of states are of both spins, and are converged to about 5%, except beside narrow peaks and in dips. Those at the Fermi level are averaged over about 0.1 eV, so beside a steep edge they take in its tail.", "The rest of the states lies in shells that aren't named, such as most elements' outer s, or in no orbital, as between the atoms. Most metals' empty p shells aren't projected on, so their neighbours' counts and shares take in part of that weight."], "structure": {"cell": {"a": 21.22, "b": 2.845, "c": 4.577, "beta": 104.28}, "sites": [["Ag", "2a", 0, 0, 0], ["Zn", "2d", 0, 0.5, 0.5], ["Zn", "4i", 0.3852, 0, 0.0534], ["Ga", "4i", 0.1166, 0, 0.4597], ["Ga", "4i", 0.2275, 0, 0.2277]], "relaxed_in": "r²SCAN", "starting_structure": "a calculated one from the Alexandria database"}, "values": {"filled_shells": {"Ag 4d": {"electrons_per_atom": 9.8, "centre_eV": -5.61, "lower_mark_eV": -7.0, "upper_mark_eV": -4.5}, "Zn 3d": {"electrons_per_atom": 10.0, "centre_eV": -7.94, "lower_mark_eV": -8.3, "upper_mark_eV": -7.4}, "Ga 4s": {"electrons_per_atom": 1.3, "centre_eV": -5.84, "lower_mark_eV": -10.0, "upper_mark_eV": -1.2}, "Ga 4p": {"electrons_per_atom": 2.3, "centre_eV": -4.15, "lower_mark_eV": -8.9, "upper_mark_eV": -0.8}}, "states_at_the_fermi_level_per_eV_per_atom": 0.28, "mean_states_per_eV_per_atom_in_ranges_from_the_fermi_level": {"−1.5 to 0 eV": 0.31, "−0.3 to 0 eV": 0.3, "0 to 0.3 eV": 0.3, "0 to 1.5 eV": 0.32}, "shares_at_the_fermi_level_percent": {"Ga 4p": 50, "Ga 4s": 19, "Ag 4d": 2, "Zn 3d": 1, "the rest": 28}, "states_at_the_fermi_level_per_eV_per_atom_of_its_element": {"Ag 4d": 0.042, "Zn 3d": 0.009, "Ga 4s": 0.11, "Ga 4p": 0.28}}, "ground_state": {"method": "r²SCAN", "program": "our DFT code", "energy_above_hull_meV_per_atom": 104, "magnetic_order": "none"}, "notes_on_the_results": {"notes": ["Within 1.5 eV of the Fermi level the density of states, per eV and atom and averaged over about 0.1 eV, is highest (0.38) at +1.40 eV. Within 1.5 eV of the Fermi level it is lowest (0.28) at +0.30 eV."]}, "run_times": {"this_property": ["Our DFT code, r²SCAN single point with density of states (8 atoms, 1,352 k-points, 7,935-point k-mesh for the density of states): 87 s on 16 vCPUs (AMD EPYC)."]}}